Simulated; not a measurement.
{"film": "amorphous In–Ga oxide (In:Ga = 1:2)", "defect": "one H in an oxygen vacancy", "method": "Plane-wave PAW DFT in VASP 6.6.1, with the potentials In_d, Ga_d_GW, Zn, O and H, at 450 eV, in a periodic amorphous cell of about 72 metal atoms, made self-consistent at the one k-point (¼, ¼, ¼). Each run begins with a rough one in PBEsol, which in a charged cell gives a BRMIX warning, as it starts from neutral atoms. Every run is a single point at a structure that r²SCAN relaxed in our DFT code, in a cell that a learned potential had quenched. A defect's structure is a minimum from a search about one site. It needn't be the lowest there, nor its charge the stable one. The cell has one defect for about 100 O, and a uniform background cancels any charge. Its O are matched to the perfect film's by the least movement, which also names any vacant site, and a distance from the defect is from the nearest of that site and its H. r²SCAN and LAK are meta-GGAs, and HSE06 is a screened hybrid. A quadrupole coupling, as NMR sees it, is C_Q = eQV_zz/h, where V_zz is the largest principal value in size of the electric field gradient at the nucleus, with the atoms at rest and no spin. η is that tensor's asymmetry, from 0 to 1, and near 1 the sign of C_Q means little. Q is 2.85783 for ²H, −25.58 for ¹⁷O, 772 for ¹¹⁵In, 107 for ⁷¹Ga and 122 for ⁶⁷Zn, in mb (Pyykkö, Mol. Phys. 116, 1328, 2018), the last good to 8%. The cores are frozen, so their polarisation is left out. The atoms described are any H, any hydroxyl's O, the nearest metal to any H on metal and, where electrons are trapped, the nearby metal or pair of metals whose spheres gain most s electrons in r²SCAN. Beside an H, those must also match the metals that hold the electrons in our DFT code. If that leaves no O or no metal, the most changed one is added, which is that within 4 Å whose 1s level the defect moves most, up or down. In, Ga and Zn count as bonded to O within 2.65, 2.35 and 2.5 Å, and to H within 2.45, 2.2 and 2.25, and H to O within 1.3.", "film's_making": "The film is modelled by 8 cubic, periodic and stoichiometric cells of 180 atoms, with no surface and no hydrogen of their own. A learned potential cooled each from a melt, at 10 K/ps from 1,900 to 700 K, at no pressure. r²SCAN relaxed the cells to zero pressure, though a cube keeps a shear stress of about 1 GPa, and aged them: it put a vacancy (neutral, and +2) or a proton at each O, or a hydride beside each metal atom, relaxed, undid that and relaxed again, and kept any form that was over 0.04 eV lower with no O–O or metal–metal bond. A wider search can still find lower ones. A sputtered or ALD film isn't made so, and its structure may differ.", "known_errors": "Against PySCF's r²SCAN with all electrons in 11 small molecules, the gradients at In, Ga and Zn were on average 10 to 12% too small with the usual potentials, and 2 to 4% with semicore ones, which free the next s and p shells. With either they were about 4% too small at O, and 3% too large at H. In four cells of amorphous InGaZnO₄, semicore potentials raised In's by 10%, Ga's by 9% and Zn's by 4%. No value here is corrected for that. In five defects' cells with the usual potentials, a cutoff of 600 eV or four k-points moved an element's in r²SCAN by under 1% on average. No larger cell was tried, and no second code has repeated a film.", "lab_check": "Against seven measured couplings of Zn, Ga and O in crystalline oxides and hydroxides, r²SCAN's median miss was 20%, which misses our bar of 15%, LAK's 20% and HSE06's 18%. r²SCAN's were 20 to 26% too small at three Ga, 43% at the one Zn, and up to 17% too large at three O. With semicore potentials, which we tried afterwards, its median miss was 18%. We found none at In or H, or in a film.", "series": "Quadrupole couplings: single H atoms in oxygen vacancies in amorphous In–Ga oxide (In:Ga = 1:2)", "cell": {"name": "cell 5, site 80", "atoms_with_no_defect": "In24 Ga48 O108", "side_Å": 13.04, "film's_density_g/cm³": 5.82}, "charge": "−1", "hydrogen_is": "H on metal", "metals_about_the_vacant_site_in_the_perfect_film": "In3Ga", "atoms_within_4_Å_of_the_defect_or_described_below,_by_their_numbers_in_this_cell,_xyz_in_Å": "the vacant site: 0.19 0.57 -0.30; H 179: 0.00 0.00 0.00; Ga 41: 1.26 0.35 1.09; In 9: -1.31 -1.23 -0.85; In 20: 1.19 0.68 -2.25; O 147: 2.43 0.28 -0.50; O 152: -0.05 1.46 2.03; O 167: 0.35 -1.39 -2.24; In 17: -1.82 2.18 0.50; O 136: -2.54 0.54 -0.72; O 156: 1.63 2.61 -1.37; O 122: -0.49 -2.65 0.49; Ga 61: 0.09 3.37 -0.68; O 134: 1.83 -1.31 1.74; O 81: -0.58 1.54 -3.14; O 158: 2.42 1.81 1.80; O 90: -3.06 -1.77 0.35; Ga 39: 0.90 -3.06 1.80; O 135: -2.24 -0.92 2.84; In 16: -2.60 1.14 -2.74; In 19: 3.55 2.22 -0.67; Ga 70: 1.10 3.12 2.33; O 159: -2.26 -1.09 -2.88; In 5: -1.00 0.58 3.66; Ga 24: -2.01 -2.62 2.04; O 83: 0.59 4.27 0.90; Ga 31: 1.83 -2.75 -2.12; O 93: -3.30 1.34 1.72; In 2: 3.81 -1.17 0.07", "about_this_form": ["Its H is bonded as at charge +1, and metals nearby trap the two further electrons. Except in Ga-rich films with no In, such forms nearly always lie over their site's form at +1 in HSE06, even with the Fermi level at the conduction edge.", "The film doesn't go back once this defect is undone, so its changes include a lasting rearrangement."], "nuclei": [{"nucleus": "²H of atom 179", "is": "an H on metal", "neighbours_(and_how_many_O_each_metal_has)": "Ga at 1.70 Å (4 O), In at 1.99 Å (5 O); nearest O at 2.50 and 2.50 Å", "C_Q_MHz": {"r²SCAN": 0.068, "LAK": 0.071, "HSE06": 0.071}, "η": {"r²SCAN": 0.07, "LAK": 0.07, "HSE06": 0.08}}, {"nucleus": "¹⁷O of atom 167", "is": "the most changed O within 4 Å", "neighbours_(and_how_many_O_each_metal_has)": "Ga at 2.02 Å (5 O), Ga at 2.04 Å (5 O), In at 2.17 Å (5 O), In at 2.24 Å (5 O)", "from_the_defect_Å": 2.66, "in_the_perfect_film": "Ga at 1.91 Å (5 O), Ga at 1.94 Å (5 O), In at 2.15 Å (6 O)", "moved_from_there_Å": 0.13, "in_the_perfect_film_in_r²SCAN": {"C_Q_MHz": 3.38, "η": 0.84}, "C_Q_MHz": {"r²SCAN": -1.94, "LAK": -1.9, "HSE06": -1.95}, "η": {"r²SCAN": 0.79, "LAK": 0.81, "HSE06": 0.79}}, {"nucleus": "⁷¹Ga of atom 41", "is": "the nearest metal to an H on metal", "neighbours": "O at 1.87, 1.96, 1.97 and 2.00 Å; H at 1.70 Å; nearest metal Ga at 3.04 Å", "from_the_defect_Å": 1.7, "in_the_perfect_film": "O at 1.85, 1.87, 1.96, 2.02 and 2.06 Å; nearest metal Ga at 2.94 Å", "moved_from_there_Å": 0.22, "in_the_perfect_film_in_r²SCAN": {"C_Q_MHz": 11.1, "η": 0.86}, "C_Q_MHz": {"r²SCAN": 8.1, "LAK": 8.1, "HSE06": -8.6}, "η": {"r²SCAN": 0.95, "LAK": 0.95, "HSE06": 0.9}}, {"nucleus": "¹¹⁵In of atom 17", "is": "a metal with a share of the trapped electrons", "neighbours": "O at 2.09, 2.15, 2.16 and 2.45 Å; nearest metal Ga at 2.54 Å", "from_the_defect_Å": 2.69, "in_the_perfect_film": "O at 2.11, 2.12, 2.20, 2.23, 2.32 and 2.47 Å; nearest metal Ga at 3.23 Å", "moved_from_there_Å": 0.32, "s_electrons_gained_in_r²SCAN": 0.19, "in_the_perfect_film_in_r²SCAN": {"C_Q_MHz": 282, "η": 0.27}, "C_Q_MHz": {"r²SCAN": -486, "LAK": -496, "HSE06": -517}, "η": {"r²SCAN": 0.24, "LAK": 0.23, "HSE06": 0.23}}, {"nucleus": "⁷¹Ga of atom 61", "is": "a metal with a share of the trapped electrons", "neighbours": "O at 1.85, 1.88 and 1.88 Å; nearest metal In at 2.54 Å", "from_the_defect_Å": 2.83, "in_the_perfect_film": "O at 1.82, 1.86, 1.88 and 1.88 Å; nearest metal Ga at 2.98 Å", "moved_from_there_Å": 1.33, "s_electrons_gained_in_r²SCAN": 0.11, "in_the_perfect_film_in_r²SCAN": {"C_Q_MHz": -13.6, "η": 0.6}, "C_Q_MHz": {"r²SCAN": -13.3, "LAK": -14.8, "HSE06": -13.9}, "η": {"r²SCAN": 0.71, "LAK": 0.6, "HSE06": 0.69}}], "other_atoms_within_4_Å": {"columns": "the atom (and its neighbours), its distance from the defect in Å, C_Q in MHz in the perfect film in r²SCAN, the same here in r²SCAN, LAK and HSE06, and η here in r²SCAN", "rows": ["In 9 (5 O and 1 H, was 6 O) 1.99 205 187 187 199 0.47", "In 20 (5 O) 2.19 -287 58 59 59 0.77", "O 147 (In3Ga) 2.27 2.05 2.69 2.57 2.75 0.38", "O 152 (In2Ga2) 2.50 2.44 3.32 3.26 3.49 0.37", "O 136 (In3Ga) 2.70 2.25 -1.69 1.63 -1.78 0.96", "O 156 (In2Ga) 2.71 5.45 5.14 4.84 5.35 0.81", "O 122 (InGa3, was InGa2) 2.75 4.43 2.57 2.43 2.68 0.29", "O 134 (InGa3) 2.84 -4.19 4.51 4.31 4.62 0.86", "O 81 (In3) 3.10 5.25 5.50 5.15 5.74 0.25", "O 158 (Ga3) 3.30 4.57 3.92 3.70 4.08 0.57", "O 90 (InGa3) 3.56 -1.84 -3.11 -3.00 -3.15 0.18", "Ga 39 (5 O) 3.66 -11.2 8.4 8.6 8.6 0.96", "O 135 (In2Ga) 3.73 3.81 6.28 5.99 6.48 0.26", "In 16 (5 O) 3.75 193 209 206 221 0.57", "In 19 (5 O) 3.76 185 -231 -229 -244 0.89", "Ga 70 (5 O) 3.77 -15.3 -9.8 -9.9 -10.1 0.48", "O 159 (In2Ga2) 3.82 3.17 -3.11 -3.03 -3.17 0.59", "In 5 (5 O) 3.84 -159 143 143 152 0.97", "Ga 24 (6 O, was 5 O) 3.88 7.8 -10.7 -10.7 -11.0 0.34", "O 83 (Ga3, was InGa2) 3.91 4.06 5.67 5.31 5.93 0.45", "Ga 31 (5 O) 3.93 22.1 -26.8 -27.1 -27.8 0.73", "O 93 (In2Ga, was In3Ga) 3.96 3.45 5.51 5.21 5.74 0.39", "In 2 (6 O, was 5 O) 3.99 -89 77 76 81 0.71"]}, "run_times": ["r²SCAN ground state, with core levels and field gradients, in VASP, 2 runs (180 atoms): 662 to 1,055 s each on 16 vCPUs (AMD EPYC, Intel Xeon).", "LAK ground state, with core levels and field gradients, in VASP (180 atoms): 924 s on 16 vCPUs (AMD EPYC).", "HSE06 ground state, with core levels and field gradients, in VASP (180 atoms): 3,335 s on 16 vCPUs (Intel Xeon)."]}